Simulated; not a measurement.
{"title": "The residual resistivity of amorphous W54B36N10", "composition, at.%": {"W": 54.3, "B": 35.7, "N": 10.0}, "series": ["The residual resistivity of amorphous W–B–N with W:B about 3:2", "The residual resistivity of amorphous W–B–N with about 10 at.% N"], "method": "The Kubo–Greenwood formula, summed by our own script on the levels and velocities of plane-wave PAW DFT in VASP 6.6.1, in r²SCAN, PBEsol and LDA, all on structures that PBEsol relaxed at 520 eV on 2×2×2 k-points. Each method has one self-consistent run on each cell, on 8 other inequivalent k-points, at 400 eV, with a Gaussian smearing of 0.1 eV and the PBE PAW datasets B, N and W. The runs have no spin, and no moments were tried. A periodic cell conducts perfectly by itself, so each one's conductivity, as a mean over directions, was summed with an added scattering rate η of 0.1 to 0.5 eV (a Lorentzian's half width), and fitted to 1/(ρ + aη) + cη. The result is the cells' mean ρ, and the extrapolation is our own. The atoms are at rest, so it leaves out phonons, as well as grain boundaries, surfaces, spin–orbit coupling and localisation beyond the cell.", "structures found by": "Three glasses of 140 atoms in a cube were quenched on the learned potential PET-MAD-XS, which has no spin, with every mass set to 40 u. Each random packing was held at 4200 K for 4 ps, cooled to 1260 K at a fixed volume, in 20 ps, and then further at zero pressure. The learned potential PET-MAD relaxed its atoms, and PBEsol then relaxed those and its volume. That is a far faster quench than any real one, and a deposited film may be less dense, differently ordered, partly crystalline or of several phases.", "our tests": "We haven't tested the size of the glass's cell, or the speed of its quench.", "lab check": "This method missed its lab check on glasses. r²SCAN (or PBEsol, for one with moments) was off by a factor of 1.5 on average, where our limit for passing is 1.35, against the measured resistivities of 14 amorphous alloys of transition metals with Si, Al or N. It was too low for 12 of them, and sevenfold too low for the richest in Si. It also put two of Ti with Si in the wrong order, among three pairs that differ only in composition. All were of two elements, only one had N, and none had Cu, Ru, Rh, Ir, B, C, O or two transition metals.", "results": {"r²SCAN": {"the residual resistivity, in µΩ·cm": 178, "the same from each cell alone, µΩ·cm": [170, 173, 191], "the same from η of 0.2 to 0.6 eV, µΩ·cm": 178, "states at the Fermi level, per eV and atom": 0.37}, "PBEsol": {"the residual resistivity, in µΩ·cm": 173, "the same from each cell alone, µΩ·cm": [171, 166, 181], "the same from η of 0.2 to 0.6 eV, µΩ·cm": 172, "states at the Fermi level, per eV and atom": 0.4}, "LDA": {"the residual resistivity, in µΩ·cm": 171, "the same from each cell alone, µΩ·cm": [170, 164, 180], "the same from η of 0.2 to 0.6 eV, µΩ·cm": 171, "states at the Fermi level, per eV and atom": 0.4}}, "the methods' range, as % of their mean": 4, "each element's rough share of the states at the Fermi level within the atoms' spheres, in r²SCAN, %": {"W": 91, "B": 7, "N": 2}, "the relaxed cells, in PBEsol": {"density, g/cm³": 15.2, "shortest and typical distance from an atom of the first element to the nearest of the second, Å": {"N–N": [2.45, 2.71], "N–B": [1.49, 2.79], "N–W": [1.92, 2.01], "B–B": [1.64, 1.76], "B–W": [2.09, 2.22], "W–W": [2.54, 2.69]}}, "the first cell": {"vectors, Å": [[11.693, 0.0, 0.0], [0.0, 11.693, 0.0], [0.0, 0.0, 11.693]], "atoms, Å": [["B", 0.97, 11.68, 4.07], ["B", 5.06, 11.24, 10.06], ["B", 1.82, 6.86, 6.12], ["B", 0.72, 5.9, 0.26], ["B", 3.6, 10.6, 7.37], ["B", 7.81, 10.62, 1.5], ["B", 0.83, 10.61, 5.45], ["B", 1.57, 0.93, 8.09], ["B", 9.53, 1.06, 2.3], ["B", 1.28, 9.43, 10.61], ["B", 3.89, 10.24, 2.11], ["B", 0.95, 4.97, 9.23], ["B", 6.02, 7.28, 8.74], ["B", 4.58, 2.19, 6.97], ["B", 4.49, 3.04, 8.47], ["B", 4.59, 10.97, 3.64], ["B", 7.47, 7.51, 9.86], ["B", 8.47, 1.22, 10.41], ["B", 9.81, 7.46, 3.78], ["B", 2.06, 10.96, 8.12], ["B", 2.59, 8.44, 11.09], ["B", 3.29, 5.19, 2.41], ["B", 9.58, 7.43, 0.56], ["B", 11.37, 9.55, 6.0], ["B", 6.66, 10.33, 7.63], ["B", 5.1, 10.8, 8.36], ["B", 11.69, 11.18, 0.06], ["B", 9.27, 3.06, 4.8], ["B", 3.36, 8.46, 2.44], ["B", 9.74, 5.34, 8.38], ["B", 3.24, 5.87, 5.71], ["B", 4.25, 0.93, 4.2], ["B", 9.06, 6.74, 2.36], ["B", 2.36, 4.45, 3.9], ["B", 0.51, 4.08, 7.74], ["B", 6.77, 3.02, 1.38], ["B", 3.14, 3.89, 1.0], ["B", 5.88, 3.38, 2.84], ["B", 1.53, 8.36, 2.48], ["B", 3.25, 7.23, 7.09], ["B", 4.79, 6.54, 11.6], ["B", 5.92, 7.52, 10.75], ["B", 10.98, 3.25, 5.01], ["B", 4.08, 10.06, 5.55], ["B", 11.0, 2.96, 8.79], ["B", 7.88, 0.69, 1.69], ["B", 11.14, 6.93, 11.58], ["B", 11.41, 2.58, 0.82], ["B", 11.17, 10.16, 1.42], ["B", 7.51, 7.41, 1.69], ["N", 7.14, 5.2, 6.82], ["N", 3.5, 3.84, 9.23], ["N", 2.0, 2.17, 5.86], ["N", 10.85, 10.01, 9.31], ["N", 2.91, 1.45, 10.6], ["N", 7.11, 11.51, 5.45], ["N", 5.5, 2.17, 9.28], ["N", 5.82, 8.31, 3.81], ["N", 9.8, 10.46, 3.84], ["N", 7.64, 7.87, 5.86], ["N", 11.05, 5.06, 2.55], ["N", 5.49, 1.47, 0.32], ["N", 10.41, 0.65, 6.61], ["N", 0.74, 8.03, 8.26], ["W", 3.34, 3.62, 5.81], ["W", 9.35, 1.5, 8.25], ["W", 8.04, 11.31, 3.7], ["W", 4.84, 8.77, 7.4], ["W", 5.52, 2.51, 4.97], ["W", 7.33, 5.9, 11.48], ["W", 7.87, 2.31, 3.24], ["W", 5.24, 5.94, 6.91], ["W", 4.82, 5.13, 4.09], ["W", 2.57, 4.9, 10.82], ["W", 9.88, 5.23, 4.25], ["W", 4.57, 8.91, 0.33], ["W", 1.49, 0.02, 10.2], ["W", 9.62, 6.76, 9.96], ["W", 11.56, 11.18, 7.8], ["W", 6.76, 0.6, 8.78], ["W", 1.21, 2.39, 4.02], ["W", 3.89, 7.31, 9.48], ["W", 5.64, 0.97, 2.33], ["W", 10.54, 8.69, 7.87], ["W", 5.27, 0.15, 6.34], ["W", 11.63, 6.23, 7.72], ["W", 9.29, 9.09, 2.24], ["W", 9.77, 3.8, 6.87], ["W", 1.67, 2.74, 9.36], ["W", 9.88, 5.2, 0.82], ["W", 8.71, 11.04, 6.76], ["W", 1.89, 9.08, 6.85], ["W", 5.2, 6.99, 2.25], ["W", 0.05, 0.61, 2.02], ["W", 6.52, 9.56, 5.3], ["W", 7.56, 5.56, 8.72], ["W", 6.6, 3.26, 7.74], ["W", 6.11, 9.77, 2.37], ["W", 6.24, 9.44, 9.7], ["W", 2.68, 5.21, 7.88], ["W", 3.79, 0.88, 8.72], ["W", 10.91, 1.37, 10.53], ["W", 2.69, 0.48, 2.66], ["W", 7.84, 1.71, 5.91], ["W", 1.88, 2.15, 0.55], ["W", 9.5, 11.39, 0.43], ["W", 7.84, 8.43, 7.81], ["W", 2.51, 0.24, 5.88], ["W", 0.79, 4.84, 5.57], ["W", 3.32, 9.88, 9.62], ["W", 1.04, 7.19, 10.05], ["W", 1.8, 9.98, 0.99], ["W", 5.1, 5.1, 9.76], ["W", 6.78, 11.64, 11.49], ["W", 6.53, 2.95, 10.85], ["W", 2.57, 6.93, 0.98], ["W", 1.17, 4.45, 1.87], ["W", 2.54, 9.79, 3.99], ["W", 8.91, 2.52, 0.65], ["W", 10.39, 0.94, 4.45], ["W", 3.93, 0.12, 0.16], ["W", 3.64, 2.9, 2.86], ["W", 9.05, 3.74, 9.89], ["W", 5.13, 4.57, 0.93], ["W", 10.83, 9.13, 11.15], ["W", 7.39, 4.45, 5.06], ["W", 10.5, 3.09, 2.79], ["W", 11.43, 7.07, 2.19], ["W", 0.22, 2.12, 6.8], ["W", 7.82, 8.88, 11.69], ["W", 9.03, 6.46, 6.51], ["W", 11.49, 7.34, 5.25], ["W", 4.2, 7.81, 4.95], ["W", 7.49, 5.02, 2.32], ["W", 11.59, 9.61, 3.62], ["W", 11.52, 3.99, 10.87], ["W", 2.15, 6.7, 3.76], ["W", 8.95, 10.66, 9.55], ["W", 9.27, 9.02, 5.23], ["W", 7.48, 7.07, 3.97]]}, "notes_on_the_results": {"doubts": ["Up to 3 of a cell's light atoms ended within 1.6 Å of another, and so are bonded to each other."]}, "run_times": ["melting and quenching, on the learned potential PET-MAD-XS, 3 runs (140 atoms): 1,314 to 1,610 s each on 4 vCPUs (AMD EPYC, Intel Xeon).", "relaxations with the learned potential PET-MAD, and not DFT, 3 runs (140 atoms): 29 to 49 s each on 4 vCPUs (AMD EPYC).", "PBEsol relaxation, in VASP, 6 runs (140 atoms): 387 to 2,263 s each on 32 vCPUs (AMD EPYC, Intel Xeon).", "r²SCAN single point with optical matrix elements, in VASP, 3 runs (140 atoms): 700 to 858 s each on 32 vCPUs (AMD EPYC).", "PBEsol single point with optical matrix elements, in VASP, 3 runs (140 atoms): 418 to 483 s each on 32 vCPUs (AMD EPYC, Intel Xeon).", "LDA single point with optical matrix elements, in VASP, 3 runs (140 atoms): 335 to 595 s each on 32 vCPUs (AMD EPYC, Intel Xeon)."]}